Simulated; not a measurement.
{"formula": "Fe2CrO4", "space_group": "P4_1", "property": "a calculation that gave no result", "of": {"calculation": "the spins' linear response", "settings": {"transition": "Curie", "functional": "r2SCAN"}}, "method": {"name": "the spins' linear response, for the crystal as relaxed in r²SCAN+U (U = 2.5 eV on Fe and 1 eV on Cr)", "program": "dft"}, "notes": ["The remaining notes are on the crystal's structure and ground state.", "In our tests on oxides, the gap in r²SCAN with a U missed measured ones by 0.5 eV on average, and was about as often too wide as too narrow.", "r²SCAN+U can choose the wrong magnetic order, or give one to a crystal that really has none.", "With a U, an order of the d orbitals can distort a crystal far more than it really does."], "structure": {"cell": {"a": 5.94, "c": 8.389}, "sites": [["Fe", "4a", 0.0019, 0.242, 0], ["Fe", "4a", 0.2544, 0.2585, 0.3772], ["Cr", "4a", 0.247, 0.4999, 0.7529], ["O", "4a", 0.0079, 0.2697, 0.7482], ["O", "4a", 0.0179, 0.7423, 0.7586], ["O", "4a", 0.2563, 0.5196, 0.5143], ["O", "4a", 0.2673, 0.4894, 0.9889]], "relaxed_in": "r²SCAN+U (U = 2.5 eV on Fe and 1 eV on Cr)", "starting_structure": "a calculated one from the Open Quantum Materials Database"}, "ground_state": {"method": "r²SCAN+U", "program": "dft", "energy_above_hull_meV_per_atom": 4, "magnetic_order": "ferrimagnetic"}, "notes_on_the_results": {"notes": ["The calculation in r²SCAN gave no ordering temperature. The response leaves out the U with which the crystal was relaxed. In this calculation its electrons settled in a metallic state, which is probably not their lowest, so there are no values.", "The remaining notes are on the crystal's structure and ground state.", "The crystal's structure is within 0.1 Å of space group P4_122.", "The crystal's relaxation began in space group P4_122 with 28 atoms in the primitive cell, and didn't keep that symmetry."]}, "run_times": {"this_calculation": ["r²SCAN single point (28 atoms, 64 k-points, spin-polarised, light settings): 69 s on 16 vCPUs (Intel Xeon)."]}}